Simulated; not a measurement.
{"formula": "TiPt", "space_group": "Pmma", "property": "phonon-limited electrical resistivity", "method": {"name": "An attempt at harmonic phonons and their coupling to each spin's electrons by linear response in PBEsol, without spin–orbit coupling", "program": "dft", "known_error": "It leaves out magnons and disorder of the spins, and in our tests it gave 0.24 to 0.79 times the measured resistivities of seven magnets that are ordered at 300 K, and Fe's current a polarisation of 21%, against 77% measured in a film (arXiv:2412.20531)."}, "notes": ["It's in PBEsol since we don't run r²SCAN's linear response on magnets.", "The remaining notes are on the crystal's structure and ground state.", "A real form can lie above another if it is made at high pressure or temperature. DFT can also misrank two forms, as r²SCAN puts rutile above anatase, and hcp Co above bcc."], "caution": "The crystal's structure or ground state is in some doubt; see the notes after the results.", "structure": {"cell": {"a": 4.594, "b": 2.774, "c": 4.854}, "sites": [["Ti", "2e", 0.25, 0, 0.1992], ["Pt", "2f", 0.25, 0.5, 0.687]], "relaxed_in": "r²SCAN", "starting_structure": "a calculated one from the Materials Project"}, "values": {"resistivity_300K_microohm_cm": null}, "ground_state": {"method": "r²SCAN", "program": "dft", "energy_above_hull_meV_per_atom": 7, "magnetic_order": "antiferromagnetic", "kind_of_order_is_decided_in_this_method": false}, "notes_on_the_results": {"notes": ["No value is given. PBEsol loses its moments, so the response would be of another state than the ground state's. Either state may be the real one.", "The remaining notes are on the crystal's structure and ground state.", "The crystal lies 7 meV per atom above another structure of this formula, one built by analogy in space group P2_1/m.", "The magnetic order is undecided, since the lowest states are too close to rank with confidence. DFT often gives a metal weak moments that the real one lacks, so this one's may not be real."]}, "run_times": {"this_property": ["PBEsol single point, 3 runs (8 atoms): from 7 s (80 k-points, spin-polarised) to 18 s (756 k-points, spin-polarised) on 4 vCPUs, summing to 36 s.", "PBEsol relaxation (8 atoms, 300 k-points, 6 steps): 14 s on 4 vCPUs (Intel Xeon).", "Together these used 3.3 vCPU-minutes."]}}